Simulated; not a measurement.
{"formula": "BaSr2Al4", "space_group": "Immm", "property": "optical response and colour of a metal", "method": {"name": "r²SCAN", "program": "dft", "known_error": "In our tests on 21 metals, its reflectance near 633 nm missed the measured one by 4 percentage points in the median, but by 19 to 28 in copper, TiN and AuAl₂, and in an earlier test by 38 in VN."}, "notes": ["The spectrum is that of independent particles, without local fields or spin–orbit coupling. The free electrons' damping isn't calculated, but taken as 0.1 eV. The transitions between bands are smeared by 0.1 eV, and their lifetimes, which would smooth peaks and dips, are left out.", "A reflectance is a flat surface's at normal incidence, and the colour is that of its mirror reflection in daylight. They and ε are means over polarisations. The film is free-standing and has that mean ε, and the sunlight is AM1.5G. The sphere is far smaller than the wavelength, and a value for a range is a mean over photon energy. The dip is the lowest clear local minimum from 390 to 750 nm, and its place is only rough.", "The lowest plasmon is taken as the first energy at which ε₁ rises through zero with an ε₂ under 2, or under 5 if that zero is sharp. The strongest peak of energy loss can lie far higher. Over 8 eV ε₁ often grazes zero, so the plasmon can be many eV wide, and another zero could have counted. Its energy hasn't been tested against measurement."], "values": {"unscreened_plasma_energy_of_free_electrons_eV": 2.49, "least_unscreened_plasma_energy_over_polarisations_eV": 2.06, "polarisation_of_plasmon_and_onset": "along a", "lowest_plasmon_eV": 10.12, "interband_onset_eV": null, "reflectance_percent": {"450 nm": 41, "550 nm": 40, "633 nm": 45, "650 nm": 48}, "permittivity_at_633_nm": {"ε1": -1.8, "ε2": 9.4}, "dip_in_reflectance": {"wavelength_nm": 430, "reflectance_percent": 39}, "interband_ε2": {"0.5 eV": 29, "0.75 eV": 21, "1 eV": 22, "1.25 eV": 22, "1.5 eV": 20, "2 eV": 9.0, "3 eV": 8.7, "5 eV": 4.5}, "plasmonic_quality_−ε1/ε2_at_633_nm": 0.2, "colour_CIELAB": {"L*": 71, "a*": 0, "b*": 0, "C*": 0}, "sunlight_absorbed_by_an_opaque_piece_percent": 51, "daylight_through_a_10_nm_film_percent": 41, "width_of_hyperbolic_range_eV": 0.0, "absorption_of_a_small_sphere_in_water_um2_per_um3": {"400 to 700 nm": 22, "700 to 1350 nm": 7.0}, "mean_interband_ε2_from_800_to_2500_nm": 22}, "structure": {"cell": {"a": 4.57, "b": 5.062, "c": 19.99}, "sites": [["Ba", "2a", 0, 0, 0], ["Sr", "4j", 0.5, 0, 0.1851], ["Al", "4i", 0, 0, 0.4323], ["Al", "4j", 0.5, 0, 0.366]], "relaxed_in": "r²SCAN", "starting_structure": "a calculated one from the Alexandria database"}, "ground_state": {"method": "r²SCAN", "program": "dft", "energy_above_hull_meV_per_atom": 64, "magnetic_order": "none"}, "notes_on_the_results": {"notes": ["The free electrons' plasma energy is 2.49 eV (3.0 along a, 2.3 along b and 2.1 along c). The plasmon is given for light polarised along a, where the crystal conducts best. That polarisation's ε₁ first rises through zero at 0.72 eV, but with an ε₂ of 32 that is too damped to count as a plasmon. The lowest zero that is sharp, or has little loss, is the plasmon at 10.12 eV.", "For light polarised along a, the ε₂ of the transitions between bands is already over 1 at 0.3 eV, the lowest energy that is looked at, so no onset is given. A clear window, in which it stays under 1 just above the plasmon, is looked for only where the plasmon lies under 5 eV.", "At 633 nm, by axis, ε is −1.2 + 9.7i along a, 2.1 + 6.8i along b and −6.3 + 12i along c. Depending on the polarisation, it reflects 44% along a, 31% along b and 59% along c, a contrast of 28 points.", "The absorption of a small sphere of it in water has no strong, clear peak between 0.5 and 5 eV, but rises to 116 μm² per μm³ by 5 eV. The sphere's plasmon needs ε₁ near −3.5 and a small ε₂.", "From 0.95 eV to 4.23 eV, ε₁ is negative for one polarisation and positive for another, and that is the widest of several such stretches. But to count as hyperbolic it has to be larger in size than ε₂ in both, and no such range is 0.05 eV wide. Within that stretch it comes nearest at 2.60 eV, where ε is −2.3 + 12i along a, 5.7 + 6.5i along b and −4.3 + 7.7i along c."]}, "run_times": {"this_property": ["r²SCAN single point with independent-particle optics (7 atoms, 320 k-points, 160-point k-mesh for the optics, 100 bands, k·p interpolation between the k-points): 69 s on 4 vCPUs (AMD EPYC)."]}}